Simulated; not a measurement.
{"formula": "HTeO3", "space_group": "Pna2_1", "property": "point defect", "of": {"defect": "C on O's site", "site": ["O", "4a", 0.2323, 0.0048, 0.6764]}, "method": {"name": "r²SCAN+rVV10 supercell at one k-point, searched from several starting structures in PBEsol, corrected for its size, and set against HSE06's band edges", "program": "VASP 6.6.1, with our DFT code for the band edges and the permittivity, and pydefect 0.10.1 for the correction", "known_error": "Twenty-four acceptors' levels were 0.26 eV from measured ones on average, and mostly too deep; formation energies were 0.5 eV off for Schottky and Frenkel pairs, nearly all in halides, and a like calculation of neutral oxygen vacancies was 0.8 eV off."}, "notes": ["The remaining notes are on the crystal's structure and ground state.", "The gap in r²SCAN+rVV10 is typically 20 to 30% too narrow, by our tests."], "caution": "Some of these results are doubtful; see the notes after them.", "values": {"stable_charges": null, "transition_levels": null, "formation_energy_with_fermi_level_at_valence_band_top_eV": null, "formation_energy_with_fermi_level_in_mid_gap_eV": null}, "structure": {"cell": {"a": 12.017, "b": 8.018, "c": 4.726}, "sites": [["H", "4a", 0.2224, 0.1145, 0], ["H", "4a", 0.2495, 0.385, 0.1966], ["Te", "4a", 0.0603, 0.6404, 0.0437], ["Te", "4a", 0.1104, 0.0343, 0.4099], ["O", "4a", 0.0152, 0.9073, 0.6687], ["O", "4a", 0.0492, 0.546, 0.4057], ["O", "4a", 0.0762, 0.2349, 0.6123], ["O", "4a", 0.1484, 0.838, 0.2204], ["O", "4a", 0.209, 0.1693, 0.1837], ["O", "4a", 0.2323, 0.0048, 0.6764]], "relaxed_in": "r²SCAN+rVV10", "starting_structure": "a calculated one from the Materials Project"}, "ground_state": {"method": "r²SCAN+rVV10", "program": "our DFT code", "energy_above_hull_meV_per_atom": 0, "magnetic_order": "none"}, "notes_on_the_results": {"notes": ["Charges from +2 to −2 were calculated, in a supercell of 80 atoms whose images lie 9.3 Å apart. There, at one mean-value k-point, away from Γ, VASP relaxed 19 defect structures with PBEsol, and then, with r²SCAN+rVV10, the best at each charge that the defect held. A relaxation stops, often at its first step in the second functional, once it is predicted to gain under 4 meV more in the first or 8 meV in the second, and that gain is counted. One that runs out of steps may have up to 50 meV left. The size correction (after Kumagai and Oba) uses a static permittivity of 9.2 to 14.8 by axis. Of three sites it is on the one that is lowest at a charge of −2, by 0.84 and 2.19 eV in PBEsol. Its other charges were started only there, and on another site its levels may differ. Of the six sites that O has, only three were calculated.", "The band edges are HSE06's, by our DFT code, 4.0 eV apart. Aligned by the mean electrostatic potential, HSE06's valence-band top lies 0.57 eV below r²SCAN+rVV10's, and its conduction-band bottom 0.36 eV above r²SCAN+rVV10's, whose gap is 3.03 eV with the supercell's settings. These values leave out spin–orbit coupling, which hardly changes the ground state's gap. Unless it is said below, a deep level stays put while those edges move, so its depth changes by that edge's shift.", "The defect's levels aren't settled, since at a charge of +2 and −2 a run didn't finish or didn't settle.", "The study goes on without counting those runs of the defect, so none of the numbers below is settled. As the Fermi level rises through the gap, the defect's charge goes from +2 to 0, then −1, then −2. (+2/0) lies 2.33 eV above the valence-band top and 1.63 eV below the conduction-band bottom. It takes more than one electron at once (negative U), and there the charge +1 lies 0.38 eV higher. (0/−1) lies 2.93 eV above the valence-band top and 1.03 eV below the conduction-band bottom. (−1/−2) lies 3.02 eV above the valence-band top and 0.95 eV below the conduction-band bottom.", "At a charge of −2, it has 2 H at 1.09 Å, where O had 1 H at 0.99 Å, and lies 0.4 Å off the site, and one H atom has moved 0.8 Å towards the defect's site. At a charge of −1, with one unpaired electron and 79% of the atoms' spin on one Te and four O, it has 1 H at 1.10 Å and 2 O at 1.25 to 1.30 Å, where O had 1 H at 0.99 Å, and lies 3.2 Å off the site, and one H atom has moved 2.8 Å away from the defect's site. At a charge of 0, it has 1 H at 1.10 Å and 2 O at 1.25 to 1.30 Å, where O had 1 H at 0.99 Å, and lies 3.2 Å off the site, and one H atom has moved 2.8 Å away from the defect's site. At a charge of +2, it has 1 H at 1.10 Å and 1 O at 1.23 Å, where O had 1 H at 0.99 Å, and lies 3.2 Å off the site, and one H atom has moved 2.8 Å away from the defect's site.", "Formation energy, not settled: 4.99 eV with the Fermi level in mid-gap (1.03 eV at the valence-band top and 3.72 eV at the conduction-band bottom), with chemical potentials, counted from the elements at 0 K, of −2.25 eV for C and −0.95 eV for O, in equilibrium with solid CO₂ from the Materials Project, solid H₂O from the Materials Project and solid TeO₂ from the Materials Project. By these energies the crystal can't form from H₂ and O₂ at 1000 K and 1 bar (−0.71 eV for H and −1.10 eV for O), so the growth that needs the least of those gases is taken, whether or not it is the best.", "At a charge of +1 the defect can capture an electron from the conduction-band bottom, which frees 2.01 eV. Its luminescence isn't settled, since its levels aren't, so these numbers are only for information. The atoms then move, by 3.0 amu^½ Å in mass-weighted distance, and give 1.07 eV to phonons, so the emission peaks at 0.93 eV. Of that relaxation, 0.14 eV is the correction for the cell's size, mostly for the ions' polarisation beyond it. The motion and its forces are only those within the cell. By the forces that set off that motion, the phonons' mean energy is 71 meV, and so the Huang–Rhys factor is 15. That makes the band 0.65 eV wide at half its height in the cold, and 0.69 eV at 300 K. The two states' parabolas cross 0.20 eV up, which is the classical barrier to capture without light. Any error in HSE06's gap passes into these energies. This capture is at the level (+1/0), 1.95 eV above the valence-band top and 2.01 eV below the conduction-band bottom. That isn't among the levels above, since the state at a charge of +1 misses being stable by 0.38 eV where it comes nearest. In that state, with one unpaired electron and 75% of the atoms' spin on one Te and four O, it has 1 H at 1.10 Å and 2 O at 1.24 to 1.33 Å, where O had 1 H at 0.99 Å, and lies 3.2 Å off the site, and one H atom has moved 2.8 Å away from the defect's site.", "At a charge of +2 and −2 at least one starting structure didn't settle, or rearranged the whole cell, and is left out.", "At a charge of −1, 0 and +2 it has moved so far that it is really an interstitial beside a vacancy. Only the nearest neighbours are listed, so longer bonds may be left out.", "The remaining notes are on the crystal's structure and ground state.", "Only estimates put some other structures of this formula higher, so one may still be lower. They rest partly on a stored DFT result in our DFT code's r²SCAN+D4, shifted by a fit to the scale of our DFT code's r²SCAN+rVV10, and partly on a structure that a learned potential relaxed, and DFT didn't."]}, "run_times": {"this_property": ["Our DFT code, r²SCAN single point (40 atoms, 24 k-points): 26 s on 4 vCPUs (AMD EPYC).", "Our DFT code, r²SCAN single point (40 atoms, 96 k-points): 20 s on 16 vCPUs (AMD EPYC).", "Our DFT code, r²SCAN single point with band energies, 4 runs (40 atoms): from 10 s (24 k-points, bands at 7 k-points) to 26 s (24 k-points, bands at 44 k-points) on 16 vCPUs, summing to 62 s.", "Our DFT code, HSE06 single point with band energies (40 atoms, 18 k-points, bands at 2 k-points): 4.5 min on 16 vCPUs (Intel Xeon).", "Our DFT code, r²SCAN DFPT Γ-point phonons, permittivity and Born charges with their ground state (40 atoms, 24 k-points, further k-points of its own for the field's response): 4.7 min on 16 vCPUs (Intel Xeon).", "pydefect, finite-size charge corrections, 21 runs: 2 to 4 s each on 4 vCPUs (AMD EPYC), summing to 59 s.", "Its runs, timed or not, include those on the perfect crystal, and any on an element, but not those behind its hull of competing phases."]}}